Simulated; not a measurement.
{"formula": "Cr4GeTe8", "space_group": "F-43m", "property": "magnetocrystalline anisotropy and orbital moments", "method": {"name": "r²SCAN with spin–orbit coupling, by second variation with a local stand-in for r²SCAN's exchange–correlation kernel in the spins' response", "program": "dft", "known_error": "On 20 ferromagnetic metals in our tests, given their measured structures and orders, it had the measured easy direction for 15 and the anisotropy constant within a factor of two for 10, but another order can reverse its sign."}, "notes": ["The finest k-mesh has 3,375 points, with 196 empty bands and a smearing of 0.1 eV.", "By its cubic symmetry the crystal has no anisotropy of second order.", "An element's sites are numbered as they come in the structure.", "The remaining notes are on the crystal's structure and ground state.", "r²SCAN+rVV10 can give a metal moments that are too large, or that the real one lacks, and can choose the wrong order."], "caution": "Some of these results are doubtful; see the notes after them.", "structure": {"cell": {"a": 11.289}, "sites": [["Cr", "16e", 0.3823, 0.3823, 0.3823], ["Ge", "4a", 0, 0, 0], ["Te", "16e", 0.1371, 0.1371, 0.1371], ["Te", "16e", 0.6199, 0.6199, 0.6199]], "relaxed_in": "r²SCAN+rVV10", "starting_structure": "a calculated one, made by putting other elements into a structure from the Materials Project or the Crystallography Open Database and relaxing it with the learned potential PET-OMat"}, "values": {"anisotropy_constant_MJ_per_m3": null}, "ground_state": {"method": "r²SCAN+rVV10", "program": "dft", "energy_above_hull_meV_per_atom": 39, "magnetic_order": "ferromagnetic"}, "notes_on_the_results": {"notes": ["The cell in which it was calculated lacks the crystal's cubic symmetry, so the constant below is only that cell's error, and isn't given as a value.", "Spin–orbit coupling is added to the collinear state by second variation. In r²SCAN the spin moments within atomic spheres are Cr 3.10, Te2 −0.21, Te1 −0.11 μB. The net spin moment gives μ₀M = 0.37 T.", "The easiest direction comes out as [1 0 −1]. Spins along b cost 0.0052 meV per magnetic atom more, and along [101], the hardest, 0.0069. The barrier between the first two is K = 0.0092 MJ/m³, to within about 0.0359 from the k-points and their smearing. K is too near its error, so which direction is easier isn't settled.", "In meV per magnetic atom, the energy along b less that along [1 0 −1] is made of +0.0052 from spin–orbit coupling in second variation and +0.0000 from the dipolar fields of every atom's moment (without a sample's shape). Half the change in each element's spin–orbit energy is Cr +0.0007, Ge +0.0000, Te −0.0024. That splits what two elements cause together equally between them, and would add up to the first part if second order were exact. Here the shares add up to −0.0017, which is far from it, so they are at best a rough guide to which element causes the anisotropy.", "Orbital moments within atomic spheres, in second variation, with the spins along [1 0 −1] and then along b, and positive where parallel to the atom's spin: Cr 0.010 and 0.010; Te2 0.017 and 0.017; Te1 0.010 and 0.010 μB.", "The anisotropy field 2|K|/M would be 0.063 T and the hardness 0.29, but no field, magnetic hardness or energy product is given as a value, since K's sign isn't settled.", "The remaining notes are on the crystal's structure and ground state.", "The crystal's relaxation began in space group Imm2 with 13 atoms in the primitive cell, and ended within 0.03 Å of the higher symmetry of space group F-43m.", "Spin–orbit coupling takes the ground state's density of states at the Fermi level from 0.27 to 0.20 per eV per atom."]}, "run_times": {"this_property": ["r²SCAN single point with force-theorem magnetic anisotropy, 3 runs (13 atoms, 5×5×5 k-mesh, spin-polarised): from 2.4 min to 25 min (15×15×15 k-mesh for the non-self-consistent bands) on 16 vCPUs (AMD EPYC), summing to 37 min.", "pymatgen, Ewald sums of magnetic dipoles: 1 s on 4 vCPUs (AMD EPYC).", "Together these used 9.8 vCPU-hours."]}}